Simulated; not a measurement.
{"formula": "La3RuIn", "space_group": "P6_3/mmc", "property": "electric field gradients and quadrupole couplings", "method": {"name": "r²SCAN", "program": "dft", "known_error": "In our tests on 74 crystals, 83 quadrupole couplings of various elements lay typically 10% from the measured ones, and within 25% four times in five, though small ones can be far off."}, "notes": ["The gradients are for atoms at rest. Vzz is the tensor's principal value of largest size. A coupling is the size of eQVzz/h, for the isotope's tabulated quadrupole moment Q (Stone, IAEA, INDC(NDS)-0833, 2021).", "Spin–orbit coupling is left out, which can move the gradients at and beside In. In our tests it moved some heavy elements' by next to nothing, and Bi's in Bi₂Se₃ by over half."], "caution": "Some of these results are doubtful; see the notes after them.", "values": {"sites": {"La": {"Vzz_1e21_V_per_m2": 8.4, "asymmetry": 0.48, "isotope": "139La", "quadrupole_coupling_size_MHz": 41.9, "highest_NQR_line_MHz": 8.76}, "Ru": {"Vzz_1e21_V_per_m2": -16.4, "asymmetry": 0.0, "isotope": "101Ru", "quadrupole_coupling_size_MHz": 183, "highest_NQR_line_MHz": 54.8}, "In": {"Vzz_1e21_V_per_m2": -3.79, "asymmetry": 0.0, "Vzz_axis": "along c", "isotope": "115In", "quadrupole_coupling_size_MHz": 70.7, "highest_NQR_line_MHz": 11.8}}}, "structure": {"cell": {"a": 7.632, "c": 5.97}, "sites": [["La", "6h", 0.8205, 0.641, 0.25], ["Ru", "2a", 0, 0, 0], ["In", "2c", "1/3", "2/3", 0.25]], "relaxed_in": "r²SCAN", "starting_structure": "a calculated one from the Open Quantum Materials Database"}, "ground_state": {"method": "r²SCAN", "program": "dft", "energy_above_hull_meV_per_atom": 0, "magnetic_order": "none"}, "notes_on_the_results": {"notes": ["By Löwdin's projections, In's p orbital along the axis of Vzz holds 0.79 electrons, and the two across it 0.80 each on average. These counts move charge from anions to cations, so they compare only between sites with like neighbours, and to about 0.03 electron. In our tests an imbalance of under 0.2 electron followed the gradient poorly.", "At La and Ru, a coarser mesh of k-points may change the gradient by up to a quarter, or by 0.04 × 10²¹ V/m² where it is small."]}, "run_times": {"this_property": ["r²SCAN single point with electric field gradients, 2 runs (10 atoms): 12 s (891 k-points) and 21 s (1,694 k-points) on 16 vCPUs (AMD EPYC).", "r²SCAN single point (10 atoms, 441 k-points): 32 s on 4 vCPUs (AMD EPYC).", "Together these used 11 vCPU-minutes."]}}